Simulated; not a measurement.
{"title": "Diffusion of Ag through IrAl, by Ir vacancies", "series": ["Ag in intermetallic compounds, on a host atom's site", "Guests in IrAl, on the Ir site"], "method": "Plane-wave PAW DFT in our DFT code, in a neutral periodic cell of the ideal crystal, of fixed size, at 0 K, with no zero-point energy or spin–orbit coupling. The learned potential PET-OMat-S 1.0 proposed starting structures, and gives none of the values. r²SCAN relaxed them with quicker settings: a 2×2×2 k-mesh, a smearing of 0.2 eV, coarser grids, larger cores for a host's late metals, and plane waves that fade out around 390 eV. r²SCAN's energies are single points at those structures, on a 5×5×5 mesh (interpolated from a coarser one) with that cutoff at 570 eV and a search for lower electronic and magnetic states, and are extrapolated from a smearing of 0.1 eV to none. PBEsol, RPBE and optB86b-vdW gave single points on the coarse mesh, with spin only where r²SCAN has moments and with those structures stretched to each one's own lattice, and take r²SCAN's correction for the mesh.", "search": "The potential found 6 forms and tried 29 paths between them. r²SCAN then made 7 relaxations, screened the saddles that could matter by single points, and made 4 climbing-image elastic bands, from bent starts. No saddle's vibrations were calculated. The search allows one vacancy, within 5.4 Å of the guest, and at most one host atom on a wrong site, so it leaves out clusters of vacancies. This is diffusion through the perfect lattice, while in a real film grain boundaries are often much faster.", "definitions": "The migration barrier is the highest saddle of the lowest path found on which the guest can travel without end, over the defect's lowest form. The pair has to travel as a whole, so the vacancy must also get round the guest, or leave it and come back. A binding energy is positive where the two attract. The activation energies are the highest saddle over the lone guest on its site, with and without the cost of making the vacancy, and hold at low temperature while few guests are paired. But where a vacancy costs less than the binding energy, most guests on these sites are paired in equilibrium, so the one with equilibrium vacancies counts from the pair, and equals the migration barrier. Clusters aren't allowed for. A guest that prefers another sort of site has to pay that difference too. A removed host atom joins its own pure element (face-centred cubic Ir; face-centred cubic Al), so energies for different sites aren't for one equilibrium. A relaxation volume is by how much the defect would swell a free crystal, and directions are on the conventional cell's three axes.", "known_errors": "Against measurements, the main method's activation energies with equilibrium vacancies, taken at a pure element's chemical potential or midway between the two and not at these records' narrower limits, were 51% off on average (2.25 eV, and at worst 101% too high, for Mo in MoSi₂) for 10 cases in TiC, ZrC, NbC, NiAl, MoSi₂, TiSi₂, CoSi₂ and TiN, and 9 were too high. That misses our mark for the values. The other functionals erred alike. The cell's size and the search's limits explain a part. The rest, which wasn't tested, is probably that real samples are off stoichiometry, and diffuse by clusters of defects or along boundaries. So diffusion in a real film may be many decades faster. The barrier wasn't checked apart from the other terms. In tests, a final mesh 1.6 times as dense moved 9 barriers by 0.01 eV on average (0.4% of their size, and 0.03 eV at most), and 21 vacancies' formation energies by 0.03 eV on average (1.4% of their size, and 0.13 eV at most). Cells of twice the size moved 14 barriers by 0.09 eV on average (3.0% of their size, and 0.39 eV at most), and 12 vacancies' formation energies by 0.07 eV on average (2.3% of their size, and 0.29 eV at most). VASP in our DFT code's place moved 7 barriers by 0.01 eV on average (0.3% of their size, and 0.02 eV at most), and 4 vacancies' formation energies by 0.01 eV on average (0.3% of their size, and 0.02 eV at most). The search can miss a lower path or form. Of 53 routes that a test searched again, twice as hard and with other potentials, 4 ended with a saddle or a resting form over 0.1 eV lower, and 2 with one that much higher, by up to 23% of the barrier. Binding energies are less sure in proportion. The denser mesh moved 7 of them by 0.03 eV on average (9% of their size, and 0.06 eV at most), and the larger cells moved 10 by 0.04 eV (10%, and 0.14 eV at most).", "doubts": ["Some of these results are doubtful; see the notes after them."], "host": {"name": "IrAl", "structure": "CsCl type", "space_group": "Pm-3m (221)", "r²SCAN lattice constants, Å": [2.994, 2.994, 2.994], "r²SCAN bulk modulus, GPa": 250, "supercell": "108 sites, at least 12.7 Å from their images", "formation energy, eV per atom": {"r²SCAN": -1.04, "PBEsol": -0.93, "RPBE": -0.92, "optB86b-vdW": -0.93}, "r²SCAN mean Bader charges, e": {"Ir": -2.33, "Al": 2.33}}, "values": {"migration barrier, eV": {"r²SCAN": 4.8, "PBEsol": 4.58, "RPBE": 4.2, "optB86b-vdW": 4.32}, "vacancy's formation energy, eV": {"against pure Ir": {"r²SCAN": 0.61, "PBEsol": 0.62, "RPBE": 0.56, "optB86b-vdW": 0.57}}, "binding energy of the lowest pair, eV": {"r²SCAN": -0.12, "PBEsol": -0.06, "RPBE": -0.04, "optB86b-vdW": -0.04}, "activation energy at a fixed concentration of vacancies, eV": {"r²SCAN": 4.91, "PBEsol": 4.64, "RPBE": 4.23, "optB86b-vdW": 4.36}, "r²SCAN binding energy of a pair 5.19 Å apart, partly with the quicker settings, eV": -0.12, "the path's highest hop that moves the guest": {"in which": "the guest moves 3.03 Å", "its top over the lowest pair, eV": {"r²SCAN": 2.75, "PBEsol": 2.75, "RPBE": 2.46, "optB86b-vdW": 2.58}}, "directions": "That barrier is for travel in all three dimensions.", "agreement": "r²SCAN, PBEsol, RPBE and optB86b-vdW put the migration barrier from 4.20 to 4.80 eV, a spread of 12% of r²SCAN's value."}, "rates": {"about": "Each is log₁₀ of a rate in s⁻¹, as ν exp(−E/kT) with that functional's energy. ν is 3.6 THz, the frequency in a sine-shaped well of the limiting hop's r²SCAN height, length and mass. That leaves out the entropy and the number of equivalent hops, which can add two or more decades, and an error of 0.1 eV is 0.75 decades at 400 °C.", "one pair's passages over the highest saddle": {"100 °C": {"r²SCAN": -52.2, "PBEsol": -49.3, "RPBE": -44.1, "optB86b-vdW": -45.7}, "400 °C": {"r²SCAN": -23.4, "PBEsol": -21.7, "RPBE": -18.9, "optB86b-vdW": -19.8}, "800 °C": {"r²SCAN": -10.0, "PBEsol": -8.9, "RPBE": -7.2, "optB86b-vdW": -7.7}}}, "the lowest form, in r²SCAN": {"form": "The guest is on a site of Ir, 0.05 Å from its centre. Empty site: Ir (4.2 Å from the guest).", "guest's nearest atoms' distances, Å": {"Al": [2.61, 2.61, 2.61, 2.61, 2.63, 2.63, 2.64, 2.64], "Ir": [2.99, 2.99, 3.01, 3.01, 3.05, 3.06]}, "guest's Bader charge, e": -0.9, "guest's Bader volume, Å³": 17.7, "guest's moment, μB": 0.0, "relaxation volume, Å³": -1.2, "atoms around the guest (x y z from it, Å)": "Al -1.54 -1.50 1.47; Al -1.54 1.50 1.47; Al 1.47 -1.50 -1.54; Al 1.47 1.50 -1.54; Al 1.57 1.42 1.57; Al 1.57 -1.41 1.57; Al -1.54 -1.50 -1.54; Al -1.54 1.50 -1.54; Ir -0.07 0.00 2.99; Ir 2.99 0.00 -0.07; Ir -0.03 -3.01 -0.04; Ir -0.03 3.01 -0.04; Ir -3.05 0.00 -0.04; Ir -0.04 0.00 -3.06"}, "the highest saddle, in r²SCAN": {"on a hop in which": "an atom of Ir moves 3.04 Å", "that atom's nearest atoms' distances, Å": {"Al": [2.24, 2.24, 2.44, 2.44]}, "guest's nearest atoms' distances, Å": {"Al": [2.59, 2.6, 2.64, 2.64, 2.64, 2.65, 2.69, 2.69], "Ir": [2.91, 2.96, 2.99, 3.04, 3.1, 3.11]}, "guest's Bader charge, e": -0.91, "guest's Bader volume, Å³": 18.2, "guest's moment, μB": 0.0, "relaxation volume, Å³": 7.0, "atoms around the guest (x y z from it, Å)": "Al 1.47 1.48 -1.54; Al 1.47 -1.49 -1.53; Al -1.47 1.53 1.57; Al -1.47 -1.53 1.57; Al 1.53 1.51 1.55; Al 1.53 -1.51 1.54; Al -1.47 1.86 -1.27; Al -1.47 -1.86 -1.27; Ir -1.46 0.00 -2.52; Ir -2.95 0.00 0.08; Ir 2.99 0.00 0.01; Ir 0.03 0.00 3.04; Ir 0.08 3.10 0.10; Ir 0.08 -3.11 0.10"}, "path": {"about": "Energies here are r²SCAN's with the quicker settings, over form A, which is the lowest with the final ones. These hops can be repeated without end, and each round advances the guest by 2.12 Å along [1 0 -1] on average.", "forms": {"A": {"energy, eV": 0.0, "form": "The guest is on a site of Ir, 0.05 Å from its centre. Empty site: Ir (4.2 Å from the guest)."}, "B": {"energy, eV": 0.4, "form": "The guest is on a site of Ir, 0.02 Å from its centre. Empty site: Ir (3.0 Å from the guest)."}}, "hops": [{"from": "A", "to": "B", "in which": "an atom of Ir moves 3.04 Å", "top, eV": 4.79}, {"from": "B", "to": "B", "in which": "the guest moves 3.03 Å", "top, eV": 2.69}, {"from": "B", "to": "A", "in which": "an atom of Ir moves 3.04 Å", "top, eV": 4.79}]}, "notes_on_the_results": {"doubts": ["In r²SCAN this ideal crystal would gain by forming vacancies at any chemical potentials, so a real one probably differs from it, and nothing is given for an equilibrium.", "A host atom's hop limits the path, and atoms can take wrong sites well under its top. Cycles with two host atoms on wrong sites weren't tried, so the barrier is an upper bound."]}, "run_times": ["r²SCAN relaxation of the perfect supercell, in our DFT code (108 atoms): 48 s on 16 vCPUs (AMD EPYC).", "r²SCAN single points at the full cutoff, on the fine mesh with a search for lower electronic states, and on the coarse mesh, in our DFT code, 6 runs (107 to 108 atoms): 36 to 41 s each on one H100.", "single points in PBEsol, RPBE, optB86b-vdW, in our DFT code, 4 runs (107 to 108 atoms): 11 to 31 s each on one H100.", "relaxations of a reference crystal or molecule in each functional, in our DFT code, 8 runs (1 to 2 atoms): 6 to 28 s each on 8 vCPUs (AMD EPYC, Intel Xeon).", "a search for forms and paths with the learned potential PET-OMat-S 1.0, which only proposes structures (107 atoms): 283 s on 8 vCPUs (Intel Xeon).", "a stretch of the search for the lowest path, which is many r²SCAN relaxations and elastic bands, in our DFT code (107 atoms): 65 s on one H100.", "a search for single sites' forms with the learned potential PET-OMat-S 1.0, which only proposes structures, 2 runs (107 to 108 atoms): 42 to 259 s each on 4 vCPUs (AMD EPYC, Intel Xeon).", "r²SCAN relaxations of one site, in our DFT code, 2 runs (107 to 108 atoms): 35 to 43 s each on 8 vCPUs (AMD EPYC, AMD EPYC 9755)."]}